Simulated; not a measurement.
{"formula": "IrAu3Zn4", "space_group": "P4/mmm", "property": "electric field gradients and quadrupole couplings", "method": {"name": "r²SCAN", "program": "dft", "known_error": "These runs use's own PAW data, which differ from the ground state's."}, "notes": ["The gradients are for atoms at rest. Vzz is the tensor's principal value of largest size. A coupling is the size of eQVzz/h, for the isotope's tabulated quadrupole moment Q (Stone, IAEA, INDC(NDS)-0833, 2021). A site's number counts its element's sites in the structure's order.", "Spin–orbit coupling is left out, which can move the gradients at and beside Ir and Au. In our tests it moved some heavy elements' by next to nothing, and Bi's in Bi₂Se₃ by over half."], "caution": "Some of these results are doubtful; see the notes after them.", "values": {"sites": {"Ir": {"Vzz_1e21_V_per_m2": 6.37, "asymmetry": 0.0, "isotope": "191Ir", "quadrupole_coupling_size_MHz": 126, "highest_NQR_line_MHz": 62.9}, "Au1": {"Vzz_1e21_V_per_m2": 6.26, "asymmetry": 0.0, "Vzz_axis": "along c", "isotope": "197Au", "quadrupole_coupling_size_MHz": 82.9, "highest_NQR_line_MHz": 41.4}, "Au2": {"Vzz_1e21_V_per_m2": -6.42, "asymmetry": 0.0, "Vzz_axis": "along c (towards a neighbouring Ir)", "isotope": "197Au", "quadrupole_coupling_size_MHz": 84.9, "highest_NQR_line_MHz": 42.5}, "Zn1": {"Vzz_1e21_V_per_m2": 1.74, "asymmetry": 0.0, "isotope": "67Zn", "quadrupole_coupling_size_MHz": 5.15, "highest_NQR_line_MHz": 1.54}, "Zn2": {"Vzz_1e21_V_per_m2": -0.43, "asymmetry": 0.0, "isotope": "67Zn", "quadrupole_coupling_size_MHz": 1.28, "highest_NQR_line_MHz": 0.385}}}, "structure": {"cell": {"a": 3.089, "c": 12.617}, "sites": [["Ir", "1a", 0, 0, 0], ["Au", "1b", 0, 0, 0.5], ["Au", "2g", 0, 0, 0.2415], ["Zn", "2h", 0.5, 0.5, 0.1121], ["Zn", "2h", 0.5, 0.5, 0.3712]], "relaxed_in": "r²SCAN", "starting_structure": "a calculated one from the Alexandria database"}, "ground_state": {"method": "r²SCAN", "program": "dft", "energy_above_hull_meV_per_atom": 14, "magnetic_order": "none"}, "notes_on_the_results": {"notes": ["At Au1, a coarser mesh of k-points changes the gradient by 9%.", "By Löwdin's projections in the DFT code, Au1's d orbitals hold 9.79 electrons, and dxy + dx²−y² − (dxz + dyz)/2 − dz² is 0.00, with z along the axis of Vzz; Au2's d orbitals hold 9.78 electrons, and dxy + dx²−y² − (dxz + dyz)/2 − dz² is +0.01, with z along the axis of Vzz. These counts move charge from anions to cations, so they compare only between sites with like neighbours, and to about 0.03 electron. A positive imbalance makes Vzz more positive, but uneven p orbitals, which aren't counted, often outweigh it.", "The gradient at Au1 and Au2 is less sure than the known error says. Those of linear gold(I) were 11 to 38% too small, and those of square-planar gold(III) up to 1.9 mm/s off, most of all where the measured one is near zero.", "The gradient at Ir is less sure than the known error says.", "At Ir, Zn1 and Zn2, a coarser mesh of k-points may change the gradient by up to a quarter, or by 0.04 × 10²¹ V/m² where it is small."]}, "run_times": {"this_property": ["r²SCAN single point with electric field gradients (8 atoms, 3,380 k-points): 1.9 min on 4 vCPUs (Intel Xeon).", "r²SCAN single point with electric field gradients on a coarser k-mesh as a check (8 atoms, 1,536 k-points): 32 s on 4 vCPUs (Intel Xeon).", "r²SCAN single point (8 atoms, 726 k-points): 19 s on 4 vCPUs (AMD EPYC).", "Together these used 11 vCPU-minutes."]}}